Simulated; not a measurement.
{"formula": "CsRbPdCl4", "space_group": "Pmmm", "property": "refractive index and optical absorption", "method": {"name": "r²SCAN+rVV10 by independent particles, moved to HSE06's gap, without excitons, local fields, phonons or spin–orbit coupling", "program": "dft", "known_error": "In our tests on 54 crystals with direct gaps over 1.2 eV, it missed the refractive index measured below the gap by 3% on average, while Abbe numbers were about a quarter too high, and absorption near the edge was often only half the measured."}, "notes": ["If this gap lies between the filled and the empty d levels of Pd, excitations within that shell can absorb light far below it.", "The onsets share the error of HSE06's gap. We have no test on such crystals, and in our tests on nine compounds of Pd, Pt or Ir without moments, none an oxide, fluoride or chloride, HSE06 missed the measured gap by 0.3 eV on average, either way.", "Coordinates of k are in the reciprocal axes of the conventional cell.", "The remaining notes are on the crystal's structure and ground state.", "In our tests on compounds of Rh, Ir, Pd, Pt or Au with oxygen or a halogen, the gap in r²SCAN+rVV10 was typically 30 to 50% narrower than HSE06's, which may itself be too wide."], "caution": "Some of these results are doubtful; see the notes after them.", "structure": {"cell": {"a": 4.397, "b": 7.119, "c": 7.533}, "sites": [["Cs", "1a", 0, 0, 0], ["Rb", "1g", 0, 0.5, 0.5], ["Pd", "1d", 0.5, 0, 0.5], ["Cl", "4v", 0.5, 0.2318, 0.2836]], "relaxed_in": "r²SCAN+rVV10", "starting_structure": "a calculated one from the Open Quantum Materials Database"}, "values": {"refractive_index_at_long_wavelengths": 1.69, "electronic_permittivity": 2.86, "refractive_index_at_589_nm": 1.72, "refractive_index_at_589_nm_by_polarisation": {"along a": 1.6, "along b": 1.79, "along c": 1.78}, "birefringence_at_long_wavelengths": 0.166, "birefringence_at_589_nm": 0.193, "abbe_number": 27, "onset_of_direct_absorption_at_1_per_μm_eV": 4.5, "onset_above_band_gap_eV": 1.22, "onset_of_direct_absorption_at_10_per_μm_eV": 4.81, "direct_absorption_at_589_nm_per_μm": 0, "efficiency_of_an_ideal_solar_cell_0.5_μm_thick_by_direct_absorption_percent": 0.1}, "ground_state": {"method": "r²SCAN+rVV10", "program": "dft", "energy_above_hull_meV_per_atom": 9, "magnetic_order": "none"}, "notes_on_the_results": {"notes": ["Every transition is moved up by 1.38 eV, which makes the least direct gap 3.28 eV, as in HSE06. That is also its band gap.", "The transition across r²SCAN+rVV10's least direct gap, at the zone-boundary point k = (0, 0.5, 0.5), is forbidden or nearly so: its Kane energy 2|p|²/m is under 0.01 eV. The first transition at that point whose mean Kane energy is 1 eV or more lies 2.53 eV higher.", "Direct absorption that is under 1 per μm, but can still matter in a thick piece, begins at the least direct gap of 3.28 eV.", "Some polarisation reaches 1 per μm at 4.43 eV, and at 6.28 eV all of them do, a spread of 1.85 eV. By axis, it is first reached at 6.28 eV along a, 4.43 eV along b and 4.55 eV along c. In between, the strongest absorption falls back to 1.7 per μm, at 5.49 eV.", "Up to 10 eV, the mean ε₂, smoothed by 0.1 eV, has peaks of 2.7 at 5.1 eV and 3.8 at 6.3 eV.", "Spin–orbit coupling, which is left out, narrows the band gap by 0.08 eV, and may move the onsets by as much."]}, "run_times": {"this_property": ["HSE06 single point with band energies (7 atoms, 54 k-points, bands at 8 k-points): 19 s on 16 vCPUs (Intel Xeon).", "r²SCAN+rVV10 single point with independent-particle optics (7 atoms, 72 k-points, 36-point k-mesh for the optics, 78 bands, k·p interpolation between the k-points): 54 s on 4 vCPUs (Intel Xeon).", "r²SCAN+rVV10 single point with independent-particle optics (7 atoms, 72 k-points, 1 k-point for the optics, 20 empty bands): 20 s on 4 vCPUs (Intel Xeon).", "Together these used 10 vCPU-minutes."]}}